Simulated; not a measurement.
{"formula": "Cu2WO5", "space_group": "C2/m", "property": "lattice thermal conductivity", "of": {"temperature_K": 600}, "method": {"name": "the phonons' Boltzmann equation with three-phonon, four-phonon and isotope scattering but none by spins, and wave-like tunnelling between branches, on forces from r²SCAN", "program": "The DFT code, phono3py 4.13 and FourPhonon 1.3, with our own scripts for the force constants", "known_error": "In our tests near 300 K, some in PBEsol, crystals that were too anharmonic for this method or had imaginary modes came out at 0.3 to 4 times the measured value."}, "notes": ["The crystal is taken as perfectly ordered, and any mixing of its elements on one kind of site, as in a solid solution, would usually lower the conductivity, and greatly if their masses differ widely.", "An element's sites are numbered in the order in which the structure lists them.", "Wavevectors q are in the reciprocal axes of the conventional cell.", "The values leave out spin–orbit coupling.", "The remaining notes are on the crystal's structure and ground state.", "r²SCAN can choose the wrong magnetic order, or give one to a crystal that really has none."], "caution": "Some of these results are doubtful; see the notes after them.", "structure": {"cell": {"a": 9.529, "b": 6.509, "c": 8.098, "beta": 121.18}, "sites": [["Cu", "4e", 0.25, 0.25, 0], ["Cu", "4i", 0.0577, 0, 0.198], ["W", "4i", 0.409, 0, 0.6897], ["O", "4i", 0.1545, 0, 0.0339], ["O", "4i", 0.2571, 0, 0.4402], ["O", "4i", 0.3198, 0, 0.8323], ["O", "8j", 0.0364, 0.275, 0.7511]], "relaxed_in": "r²SCAN", "starting_structure": "a calculated one from the Open Quantum Materials Database"}, "values": {"conductivity_W_per_m_K": null}, "ground_state": {"method": "r²SCAN", "program": "dft", "energy_above_hull_meV_per_atom": 69, "magnetic_order": "antiferromagnetic"}, "notes_on_the_results": {"notes": ["The conductivity isn't settled, since at 600 K the calculated widths of its phonons are on average 14.9% of their frequencies, and we trust this perturbation theory only up to 8%. Without four-phonon scattering, whose calculated rates are unsure once they are so high, the mean width would be 8.6%. The fitted force constants give no imaginary phonon.", "The solution itself came to 1.08 W/(m K), as a mean over directions. That and the figures below may be far off, and count as no values. In our tests, crystals that were too anharmonic mostly came out at 0.4 to 0.9 times their measured conductivities, but CuI at 4 times. The force constants were fitted to the forces in 46 randomly displaced supercells, with Born charges found by perturbation theory with PBEsol+U, on the crystal as relaxed in that, with a U of 7 eV on Cu and 6.2 eV on W.", "By direction, the solution came to 1.14 W/(m K) along a, 0.80 along b and 0.91 along c, and its principal values are 0.80, 0.82 and 1.62. The lowest lies along b.", "The forces are those of the antiferromagnetic state that was calculated, at 0 K. Its spins then have less symmetry than the crystal, so the fit averages the force constants over their domains, and misses the harmonic forces by 0.5%. Heat that the spins carry is left out, and so is their scattering of phonons. That scattering would lower the lattice's part, above all where the spins are disordered. In our test at 300 K, MnF₂, MnO and MnTe, and NiO and Fe₂O₃ with a U, came out at 0.7 to 1.4 times their measured conductivities, but Cr₂O₃ at 3.4 times.", "The heat capacity is 2.84 MJ/(m³ K). In displacements as large as classical thermal motion's, the cubic forces are 22% of the harmonic ones. The strongest bonds set that figure, which says little of a loosely held atom. Over all the modes, most of which carry little heat, the phonons' widths are on average 14.9% of their frequencies, and would be 8.6% without four-phonon scattering. Four-phonon collisions make 42% of the scattering of those that carry the heat.", "Half of the heat is carried by phonons below 41 cm⁻¹, and nine tenths below 329, in a spectrum that reaches 997 and whose widest gap runs from 563 to 770. Half is carried by free paths of over 2.7 nm, in modes that hold 0.93% of the heat capacity. Half is carried by phonons that are faster than 2.2 km/s, and half by those that live longer than 1.2 ps. These medians follow whichever modes still carry the heat, so more scattering can raise them. Those figures are of the mean over directions. In the worst one, half of the heat is carried by modes that hold 0.44% of the heat capacity, and the carriers' velocities have a median component that way of 1.5 km/s, and their lifetimes a median of 1.3 ps. In the best, those are 0.77%, 1.9 km/s and 0.88 ps.", "By frequency, in steps of 100 cm⁻¹ from zero, the shares of the heat are 71, 10, 8, 4, 1, 1, 0, 0 and 3%, with 2% above 900. By branch, counted from the lowest at each wavevector, the first 6 carry 21, 26, 16, 1, 1 and 2%, and the other 42 together 31%.", "These are the 8 modes with the largest shares of the heat on this mesh of 490 wavevectors, each with its number of equivalent wavevectors, its frequency, speed and lifetime, and their joint share: branch 3 at q = (0, 0, 1/7), ×2, 38 cm⁻¹, 6.0 km/s, 3.9 ps, 4.0%; branch 3 at q = (1/5, 0, −1/7), ×2, 28 cm⁻¹, 3.7 km/s, 8.1 ps, 3.5%; branch 2 at q = (0, 1/7, 0), ×2, 18 cm⁻¹, 2.5 km/s, 14 ps, 2.9%; branch 2 at q = (1/5, 0, −1/7), ×2, 15 cm⁻¹, 2.5 km/s, 13 ps, 2.5%; branch 3 at q = (1/5, 0, 0), ×2, 47 cm⁻¹, 5.6 km/s, 2.1 ps, 2.1%; branch 1 at q = (1/5, 0, 0), ×2, 19 cm⁻¹, 2.5 km/s, 11 ps, 2.1%; branch 2 at q = (1/5, 1/7, −1/7), ×4, 23 cm⁻¹, 2.2 km/s, 7.0 ps, 1.8%; branch 1 at q = (1/5, 0, −1/7), ×2, 11 cm⁻¹, 2.2 km/s, 11 ps, 1.6%. The modes nearest Γ also stand for the longer waves that the mesh misses, so their shares, and those of the lowest frequencies, depend on the mesh. The four-phonon rates are sampled at random, so the lifetime and share of a mode that is scattered mostly that way can be far off.", "It would be 41% higher without four-phonon scattering, the same with one isotope of each element, and the same by relaxation times, which treat every collision as resisting the flow. Tunnelling between modes gives 57% of it, or 0.62 W/(m K), which is left out of the shares of the heat above. Our own correction for the longest sound waves, which phono3py's mesh samples poorly, gives 6% of the conductivity. In grains of 100 nm, whose walls scatter every phonon, it is 1.04 W/(m K), or 96% as much. Of the heat in those grains, tunnelling aside, half is carried below 45 cm⁻¹ and nine tenths below 340, and the lowest three branches carry 61%. With the bulk crystal's tunnelling, the conductivity within such a grain is 1.08 W/(m K) along a, 0.78 along b and 0.89 along c. Tunnelling isn't calculated again for the mean values without four-phonon scattering, with one isotope of each element and in grains, but is held at 0.62 W/(m K).", "By the fitted force constants, the lowest optical mode at Γ is 51 cm⁻¹, moving the atoms mostly along b, with 64% of its kinetic energy on W and 36% on O (19% on O3 and 12% on O4); and the lowest mode of the waves that double the cell, at the zone-boundary point q = (1, 0, 0), is 20 cm⁻¹, moving the atoms mostly along b, with 62% of its kinetic energy on Cu (36% on Cu2 and 25% on Cu1), 22% on W and 16% on O. Under 40 cm⁻¹ the fit can be off by tens of cm⁻¹, and can hide a weak instability.", "At 600 K its phonons are strongly damped. Heat then also shifts their frequencies, which is left out, and can change the value by a third or more.", "A separate calculation of its harmonic spectrum, by frozen waves, found no imaginary mode at its own wavevectors.", "The remaining notes are on the crystal's structure and ground state.", "In its magnetic order, a distortion shifts atoms by up to 0.02 Å, which is averaged out in the structure that is given.", "Without a U, the gap in r²SCAN of a compound with moments on an open d shell can be several times too narrow."]}, "run_times": {"this_property": ["Drawing of randomly displaced supercells: 3 s on 4 vCPUs (AMD EPYC).", "r²SCAN single point, 50 runs (spin-polarised): from 44 s (128 atoms, 3 k-points) to 4.0 min (160 atoms, 9 k-points) on 16 vCPUs (AMD EPYC), summing to 73 min.", "PBEsol+U single point, 2 runs (32 atoms, 24 k-points, spin-polarised): 41 to 47 s each on 4 vCPUs (AMD EPYC).", "PBEsol+U single point (32 atoms, 90 k-points, spin-polarised): 37 s on 16 vCPUs (AMD EPYC).", "PBEsol+U search for the lowest filling of the orbitals (32 atoms, 8 k-points, spin-polarised, light settings): 80 s on 4 vCPUs (AMD EPYC).", "PBEsol+U relaxation (32 atoms, 24 k-points, spin-polarised, 6 steps): 43 s on 16 vCPUs (AMD EPYC).", "PBEsol+U single point with band energies, 3 runs (32 atoms, 90 k-points, spin-polarised): from 41 s (bands at 20 k-points) to 82 s (bands at 73 k-points) on 16 vCPUs (AMD EPYC), summing to 2.9 min.", "PBEsol+U DFPT permittivity and Born charges with their ground state (32 atoms, 36 k-points, 96-point k-mesh for the field's response in a reduced basis, spin-polarised): 12 min on 16 vCPUs (AMD EPYC).", "phono3py and FourPhonon, phonon Boltzmann transport with three-phonon scattering and randomly sampled four-phonon processes, after a fit of force constants to given forces (16 atoms, 490 three-phonon q-points): 7.2 min on 16 vCPUs (AMD EPYC).", "Together these used 26 vCPU-hours."]}}